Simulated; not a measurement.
{"formula": "LaRuIrP2", "space_group": "I-4m2", "property": "Mössbauer parameters", "of": {"nucleus": "193Ir"}, "method": {"name": "r²SCAN", "program": "dft", "known_error": "These runs use's own PAW data, which differ from the ground state's."}, "notes": ["Spin–orbit coupling is left out, which can move the gradients at and beside Ir. In our tests it moved some heavy elements' by next to nothing, and Bi's in Bi₂Se₃ by over half."], "structure": {"cell": {"a": 3.97, "c": 11.445}, "sites": [["La", "2a", 0, 0, 0], ["Ru", "2c", 0, 0.5, 0.25], ["Ir", "2d", 0, 0.5, 0.75], ["P", "4e", 0, 0, 0.3573]], "relaxed_in": "r²SCAN", "starting_structure": "a calculated one from the Alexandria database"}, "values": {"sites": {"Ir": {"isomer_shift_mm_per_s": -0.28, "quadrupole_splitting_mm_per_s": 1.45, "Vzz_1e21_V_per_m2": 9.43, "asymmetry": 0, "Vzz_axis": "along c"}}}, "ground_state": {"method": "r²SCAN", "program": "dft", "energy_above_hull_meV_per_atom": 27, "magnetic_order": "none"}, "notes_on_the_results": {"notes": ["The parameters are for atoms at rest. Velocities are for the γ ray of 73 keV. The splitting has the sign of eQVzz, for the ground level's tabulated quadrupole moment Q of +751 mb (Stone, IAEA, INDC(NDS)-0833, 2021).", "By Löwdin's projections in the DFT code, Ir's d orbitals hold 8.05 electrons, and dxy + dx²−y² − (dxz + dyz)/2 − dz² is −0.14, with z along the axis of Vzz. These counts move charge from anions to cations, so they compare only between sites with like neighbours, and to about 0.03 electron. A positive imbalance makes Vzz more positive, but uneven p orbitals, which aren't counted, often outweigh it.", "The isomer shift is against Ir metal, from the density at the nucleus by a straight line that is fitted to the measured shifts of 7 sites. So few sites make the known error itself unsure, and five of them are complex ions, which we calculated in salts of our own choice."]}, "run_times": {"this_property": ["r²SCAN single point with electric field gradients (5 atoms, 4,608 k-points): 72 s on 4 vCPUs (Intel Xeon).", "r²SCAN single point with electric field gradients on a coarser k-mesh as a check (5 atoms, 2,048 k-points): 26 s on 4 vCPUs (Intel Xeon).", "r²SCAN single point (5 atoms, 972 k-points): 26 s on 4 vCPUs (Intel Xeon).", "Together these used 8.3 vCPU-minutes."]}}